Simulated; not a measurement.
{"formula": "C5H2F2N2O3", "space_group": "P2_1/c", "property": "spin–orbit splittings at the band edges", "method": {"name": "r²SCAN with spin–orbit coupling", "program": "dft", "known_error": "In our tests on 11 semiconductors with no atom heavier than tellurium, r²SCAN's split-off energies were typically 5% under the measured ones (in Carrier and Wei, arXiv:cond-mat/0403409), while its gaps are usually too narrow, and its spin splittings have had only one test against measurement (Sakano et al., arXiv:1205.3005)."}, "notes": ["The bands, and so the gap, were made self-consistent with spin–orbit coupling, with no atom moved.", "The crystal has an inversion, which with time reversal keeps every level twofold, so no band's spins are split.", "Coordinates of k are in the reciprocal axes of the conventional cell.", "The remaining notes are on the crystal's structure and ground state.", "In a crystal of molecules, the gap in r²SCAN+rVV10 was typically 35 to 45% narrower than by G₀W₀ in our tests."], "structure": {"cell": {"a": 5.36, "b": 10.534, "c": 10.642, "beta": 102.13}, "sites": [["C", "4e", 0.0215, 0.2074, 0.4725], ["C", "4e", 0.069, 0.5549, 0.2402], ["C", "4e", 0.1816, 0.1077, 0.4635], ["C", "4e", 0.1923, 0.7337, 0.1239], ["C", "4e", 0.2324, 0.6534, 0.2306], ["H", "4e", 0.0929, 0.494, 0.3233], ["H", "4e", 0.3497, 0.0853, 0.5366], ["O", "4e", 0.2639, 0.565, 0.5606], ["O", "4e", 0.2831, 0.561, 0.8493], ["O", "4e", 0.4127, 0.176, 0.8393], ["N", "4e", 0.1352, 0.0326, 0.3569], ["N", "4e", 0.3596, 0.6611, 0.6141], ["F", "4e", 0.0731, 0.2235, 0.0781], ["F", "4e", 0.4246, 0.6727, 0.3286]], "relaxed_in": "r²SCAN+rVV10", "starting_structure": "a measured one from the Crystallography Open Database"}, "values": {"r²SCAN_gap_without_the_coupling_eV": 2.2, "r²SCAN_gap_with_the_coupling_eV": 2.2, "valence_top_at": "Γ", "conduction_bottom_at": "zone-boundary point k = (0.5, 0, 0)", "valence_spin_splitting_meV": 0, "valence_spin_splitting_coefficient_α_eV_Å": 0, "conduction_spin_splitting_meV": 0, "conduction_spin_splitting_coefficient_α_eV_Å": 0}, "ground_state": {"method": "r²SCAN+rVV10", "program": "dft", "energy_above_hull_meV_per_atom": 633, "magnetic_order": "none"}, "notes_on_the_results": {"notes": ["Without the coupling, neither edge is a threefold level that lies clear of the other bands, so no split-off energy is given.", "The remaining notes are on the crystal's structure and ground state.", "Its volume ends 9% smaller than in the measured structure from which it began. The calculation leaves out thermal and zero-point expansion."]}, "run_times": {"this_property": ["r²SCAN single point, 2 runs (56 atoms): 12 s (20 k-points) and 35 s (72 k-points) on 16 vCPUs (Intel Xeon).", "r²SCAN single point with band energies, 2 runs (56 atoms, 20 k-points): 18 s (bands at 55 k-points) and 23 s (bands at 20 k-points) on 16 vCPUs (Intel Xeon).", "r²SCAN+SOC single point with band energies (56 atoms, 20 k-points, with a search for the band edges over many further k-points): 43 s on 16 vCPUs (Intel Xeon).", "Together these used 35 vCPU-minutes."]}}